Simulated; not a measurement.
{"formula": "CuNi2IrO6", "space_group": "P1", "property": "a calculation that gave no result", "of": {"calculation": "magnetocrystalline anisotropy", "settings": {"functional": "r2SCAN", "self-consistent": false}}, "method": {"name": "magnetocrystalline anisotropy, for the crystal as relaxed in r²SCAN+U (U = 3 eV on Cu and 2.4 eV on Ni)", "program": "dft"}, "notes": ["The remaining notes are on the crystal's structure and ground state.", "The magnetic orders were compared without spin–orbit coupling, which is strong on Ir, and can change which is lowest.", "r²SCAN+U can choose the wrong magnetic order, or give one to a crystal that really has none.", "Where Cu is beyond divalent, the gap and the moments can be false: r²SCAN with a U gave both to LaCuO₃, whose films are paramagnetic metals (Wang et al., arXiv:2504.07369, 2025).", "With a U, an order of the d orbitals can distort a crystal far more than it really does."], "caution": "The crystal's structure or ground state is in some doubt; see the notes after the results.", "structure": {"cell": {"a": 4.964, "b": 5.099, "c": 5.31, "alpha": 63, "beta": 89.52, "gamma": 61.62}, "sites": [["Cu", "1a", 0, 0, 0], ["Ni", "1a", 0.2064, 0.5817, 0.6106], ["Ni", "1a", 0.7201, 0.5671, 0.1282], ["Ir", "1a", 0.5143, 0.9731, 0.5291], ["O", "1a", 0.1284, 0.0863, 0.3137], ["O", "1a", 0.307, 0.0863, 0.8129], ["O", "1a", 0.4443, 0.4242, 0.3409], ["O", "1a", 0.5915, 0.512, 0.7993], ["O", "1a", 0.7977, 0.7946, 0.3153], ["O", "1a", 0.9076, 0.7863, 0.8135]], "relaxed_in": "r²SCAN+U (U = 3 eV on Cu and 2.4 eV on Ni)", "starting_structure": "a calculated one from the Alexandria database"}, "ground_state": {"method": "r²SCAN+U", "program": "dft", "energy_above_hull_meV_per_atom": 67, "magnetic_order": "ferrimagnetic"}, "notes_on_the_results": {"notes": ["The anisotropy is not settled, since the spins' response to spin–orbit coupling comes out unstable. An unstable response may be the method's fault, or the calculated collinear order may be no minimum.", "The remaining notes are on the crystal's structure and ground state.", "The crystal's relaxation began in space group R3 with 10 atoms in the primitive cell, and didn't keep that symmetry.", "The crystal has moments on Ir, which has no U, and in our tests on such compounds so narrow a gap in r²SCAN+U was typically a seventh of HSE06's."]}, "run_times": {"this_calculation": ["r²SCAN single point with force-theorem magnetic anisotropy, stopped by an error, 3 runs (10 atoms, 180 k-points, spin-polarised): 74 s to 1.7 min each on 16 vCPUs (Intel Xeon), summing to 4.5 min."]}}